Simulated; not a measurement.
{"formula": "Ca2(CN2)Cl2", "space_group": "C2/m", "property": "band gap", "method": {"name": "HSE06, without phonons or spin–orbit coupling, but for the values that name the coupling", "program": "dft"}, "notes": ["HSE06's band edges were sought on its k-mesh, at points where the ground state's bands lie at or near their edges, and where its own levels pointed to a narrower gap. So a place that symmetry doesn't fix is usually taken from those bands, and is only rough.", "Coordinates of k are in the reciprocal axes of the conventional cell."], "values": {"band_gap_eV": 6.0, "gap_type": "indirect", "valence_top_at": "zone-boundary point k = (1, 0, −0.5)", "conduction_bottom_at": "near k = (0.65, 0.39, 0.38)", "least_direct_gap_eV": 6.13, "least_direct_gap_at": "zone-boundary point k = (1, 0, 0)", "band_gap_with_spin_orbit_eV": 6.0}, "structure": {"cell": {"a": 9.352, "b": 3.984, "c": 6.937, "beta": 98.21}, "sites": [["Ca", "4i", 0.3137, 0, 0.2273], ["C", "2a", 0, 0, 0], ["N", "4i", 0.1185, 0, 0.9437], ["Cl", "4i", 0.3727, 0, 0.6469]], "relaxed_in": "r²SCAN", "starting_structure": "a calculated one, made by putting other elements into a structure from the Materials Project or the Crystallography Open Database and relaxing it with the learned potential PET-OMat"}, "ground_state": {"method": "r²SCAN", "program": "dft", "energy_above_hull_meV_per_atom": 0, "band_gap_eV": 5.04, "magnetic_order": "none"}, "notes_on_the_results": {"notes": ["Spin–orbit coupling doesn't change the gap in r²SCAN on this structure, and so is taken not to change HSE06's."], "on_the_method": {"known_error": "In our tests on ten ionic halides to which it gave 4 to 6 eV, HSE06 was 1.1 to 2.6 eV narrower than the measured band gap."}}, "run_times": {"this_property": ["HSE06 single point with band energies (7 atoms, 50 k-points, bands at 6 k-points): 6 s on 16 vCPUs (AMD EPYC).", "r²SCAN+SOC single point with band energies (7 atoms, 72 k-points, with a search for the band edges over many further k-points): 15 s on 16 vCPUs (Intel Xeon).", "Together these used 5.6 vCPU-minutes.", "Of these, the runs added for a study of the band edges with spin–orbit coupling (methods run: r²SCAN+SOC) used 4.0 vCPU-minutes.", "A calculation may also rest on runs that weren't added for it."]}}